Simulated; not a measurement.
{"formula": "Al2O3", "crystal": "Al2O3", "space_group": "R-3c", "property": "how much a point defect lowers the lattice thermal conductivity", "of": {"defect": "Ru on Al's site", "site": "12c (0, 0, 0.1482)", "charge": -1, "unpaired_electrons": 0, "guest's_distance_from_that_site_in_r²SCAN_Å": 0.08, "masses_amu": {"Ru": 101.1, "Al": 27.0}, "1e20_per_cm3_as_percent_of_the_atoms": 0.085}, "series": ["Defects on Al's site in Al2O3, at a charge of −1, as scatterers of heat", "Ru on Al's site in Al2O3, at each charge, as a scatterer of heat", "Ru on Al's site in different crystals, at a charge of −1, as a scatterer of heat"], "method": {"programs": "VASP 6.6.1 for the forces, phono3py 4.13 for three-phonon scattering and the Boltzmann equation, FourPhonon 1.3 for four-phonon scattering, and our own scripts for the sum over the three lowest branches, isotope scattering (by Tamura's formula), relaxations, force constants and T-matrix", "steps": ["The defect's spin and starting structure were taken from a separate search of ours in VASP, among several structures. By that search's energies in r²SCAN, set against HSE06's band edges, this is its stable charge for Fermi levels from 4.54 to 7.84 eV above the valence-band top, in a gap of 8.11 eV.", "It was relaxed in r²SCAN in supercells of 80 and 160 sites, and from r²SCAN's structure in HSE06 and in PBEsol in 80, each at that method's own lattice constants, in a uniform background charge. Its distances and stretching constants are given for the large supercell in r²SCAN, and for the small one in the other two.", "In each of those, force constants were calculated for the guest and its first neighbours, and for any far-moved or spin-bearing atoms and their neighbours, by moves of ±0.02 Å, with symmetry used for equivalent atoms. In r²SCAN's small supercell that was done for the nearest 11 atoms, out to about the second neighbours, and every method takes the outer ones' part from there. HSE06 and PBEsol take the change from the small supercell to the large one from r²SCAN. Further out, to about 8 Å, the change in the force constants comes from the defect's strain and the pure crystal's third-order constants.", "Each phonon's rate of scattering is the T-matrix's, which holds to all orders for one defect in an endless crystal (after Mingo and others, 2010). It's averaged over the defect's orientations, multiplied by the concentration, and added to the phonon's other rates. A rate that is given for a frequency is a weighted mean over the phonons within about 12% of it, each scaled to it as the fourth power (or within about 20% and as the square, for the pure crystal's). So near a sharp resonance it can be far from the rate at that very frequency. Mass and bonds interfere, so their separate parts don't add up to the whole. A resonance here is a frequency at which one scattering channel's phase shift rises through an odd multiple of π/2, where that channel scatters as strongly as it can. It may be sharp or very broad, and is counted only if the shift goes on by at least 0.1π before it falls back. The shifts are found with the crystal's spectrum smoothed over about 0.2% of its highest frequency, so a resonance that needs a sharper feature of that spectrum, such as a flat band's edge, isn't counted. In 200 tests on coarser grids of frequencies and wavevectors, 96% gave the same result within 3%. In the others the lowest resonance moved by up to 60%, or was found on only one grid.", "The pure crystal was relaxed in each method, at 0 K and with no thermal expansion. HSE06's was relaxed in r²SCAN with the hybrid's change in the forces and stress added, as found in a supercell of 80 atoms.", "Its harmonic force constants come from moving each atom by ±0.02 Å, in r²SCAN in a supercell of 160 atoms. HSE06's and PBEsol's are those, plus the method's own difference from r²SCAN in 80 atoms. Each supercell has one k-point, away from Γ, and a cutoff of 420 eV. The dipoles' long-range part has VASP's Born charges in PBEsol, and the electronic permittivity in r²SCAN from our DFT code. It's multiplied by 1.01 in HSE06 and 0.92 in PBEsol, as fitted to their distant force constants.", "Its third- and fourth-order constants were fitted to the forces in small, randomly shaken supercells, in r²SCAN and in PBEsol. HSE06 has no fit of its own. It takes r²SCAN's, with the third order multiplied by 0.99, the ratio of the two methods' cubic forces in one shaken supercell.", "The conductivity is the lattice's alone, with three-phonon, four-phonon and natural isotope scattering, and is a mean over directions unless one is named. Relaxation times were summed over a mesh of 2,535 wavevectors, except in the three lowest branches, which our own script summed over 6,000 distinct ones that crowd towards Γ. There the three- and four-phonon rates are interpolated, with the three-phonon ones near Γ calculated on meshes two and four times as fine. For longer waves than were calculated, both are taken to fall as the square of the frequency. What the full solution of the Boltzmann equation adds to the relaxation times' result was taken from a mesh of 441 wavevectors, and the tunnelling between branches was added."], "known_error": "This method missed our pass mark against measurements at 300 K. For 11 impurities that give few free carriers, r²SCAN's added thermal resistivity is typically off by a factor of 1.6, either way, where the mark was 1.5. The worst three are off by 2.5 to 3, and the conductivity itself typically by 22%. Of 21 pairs of their samples that differ clearly, 15 are in the right order. A twelfth impurity gave no result. No oxide is in that check. It's much worse for dopants that give free carriers. For five in Si, 3C-SiC and GaN, the measured added resistivity is typically four times r²SCAN's, and can be far more, probably because the carriers' own scattering is left out. So these values aren't those of a crystal with that many free carriers. The change in the force constants is cut off beyond the nearest atoms, in every method alike. Against r²SCAN's own forces for a frozen sound wave, on ten dopants, that put the bonds' part of the scattering off by about 10% in the middle of the acoustic band, and by a typical factor of 1.5 (2.7 at worst) at the lowest frequencies tested, either way. Against published calculations of 12 defects, r²SCAN's added resistivity is within 40% for nine. For three shallow dopants it's about two to four times smaller than theirs, which we haven't explained."}, "results": {"r²SCAN": {"mean_conductivity_at_300_K_without_free_carriers_W_per_m_K": {"pure": 38.8, "1e17 per cm³": 38.8, "1e18 per cm³": 38.7, "1e19 per cm³": 37.2, "1e20 per cm³": 29.2, "1e21 per cm³": 15.0}, "defects_per_cm3_that_lower_it_by": {"a tenth": 2.7e+19, "half": 4.7e+20}, "with_1e20_defects_per_cm3": {"fall_at_300_K_percent": 25, "added_thermal_resistivity_at_300_K_m_K_per_kW": 8.5, "conductivity_at_300_K_with_part_of_the_scattering_W_per_m_K": {"the change of mass alone": 30.9, "the change of the bonds alone": 33.8}, "other_conductivities_W_per_m_K": {"across c, at 300 K": {"pure": 38.9, "with_defects": 29.6}, "along c, at 300 K": {"pure": 38.7, "with_defects": 28.4}, "at 200 K": {"pure": 76.0, "with_defects": 48.0}, "at 400 K": {"pure": 26.5, "with_defects": 21.6}, "at 600 K": {"pure": 16.7, "with_defects": 14.8}, "with boundaries that limit free paths to 20 nm, at 300 K": {"pure": 13.3, "with_defects": 10.9}, "with boundaries that limit free paths to 100 nm, at 300 K": {"pure": 22.5, "with_defects": 16.7}, "with boundaries that limit free paths to 1000 nm, at 300 K": {"pure": 32.2, "with_defects": 23.3}}, "below_which_half_of_the_heat_is_carried_by_relaxation_times_at_300_K": {"frequency_THz": {"pure": 5.1}, "free_path_nm": {"pure": 53}}, "mean_scattering_rates_of_phonons_at_300_K_per_ns": {"2 THz": {"by_the_defects": 1.1, "by_their_mass_alone": 0.69, "by_their_bonds_alone": 0.44, "in_the_pure_crystal": 33}, "3 THz": {"by_the_defects": 6.8, "by_their_mass_alone": 5.4, "by_their_bonds_alone": 2.3, "in_the_pure_crystal": 75}, "4 THz": {"by_the_defects": 30, "by_their_mass_alone": 38, "by_their_bonds_alone": 8.1, "in_the_pure_crystal": 130}, "6 THz": {"by_the_defects": 210, "by_their_mass_alone": 200, "by_their_bonds_alone": 47, "in_the_pure_crystal": 260}, "8 THz": {"by_the_defects": 150, "by_their_mass_alone": 82, "by_their_bonds_alone": 74, "in_the_pure_crystal": 360}, "12 THz": {"by_the_defects": 130, "by_their_mass_alone": 42, "by_their_bonds_alone": 130, "in_the_pure_crystal": 350}}}, "lowest_resonance": {"frequency_THz": 6.1}, "the_guest's_neighbours": [{"to": "6 O", "distance_Å": 2.07, "stretching_constant_eV_per_Å2": 11.7}], "Al's_neighbours_in_the_pure_crystal": [{"to": "3 O", "distance_Å": 1.85, "stretching_constant_eV_per_Å2": 6.7}, {"to": "3 O", "distance_Å": 1.97, "stretching_constant_eV_per_Å2": 1.5}], "principal_stiffnesses_against_moving_that_atom_alone_eV_per_Å2": {"Ru": [34.3, 36.0, 36.0], "Al in the pure crystal": [20.3, 23.0, 23.0]}}, "HSE06": {"mean_conductivity_at_300_K_without_free_carriers_W_per_m_K": {"pure": 36.7, "1e17 per cm³": 36.7, "1e18 per cm³": 36.5, "1e19 per cm³": 35.3, "1e20 per cm³": 28.3, "1e21 per cm³": 14.9}, "defects_per_cm3_that_lower_it_by": {"a tenth": 3.1e+19, "half": 5.4e+20}, "with_1e20_defects_per_cm3": {"fall_at_300_K_percent": 23, "added_thermal_resistivity_at_300_K_m_K_per_kW": 8.1, "conductivity_at_300_K_with_part_of_the_scattering_W_per_m_K": {"the change of mass alone": 29.4, "the change of the bonds alone": 32.5}, "other_conductivities_W_per_m_K": {"across c, at 300 K": {"pure": 36.7, "with_defects": 28.6}, "along c, at 300 K": {"pure": 36.6, "with_defects": 27.6}, "at 200 K": {"pure": 71.3, "with_defects": 46.7}, "at 400 K": {"pure": 25.2, "with_defects": 20.9}, "at 600 K": {"pure": 15.9, "with_defects": 14.2}, "with boundaries that limit free paths to 20 nm, at 300 K": {"pure": 12.9, "with_defects": 10.7}, "with boundaries that limit free paths to 100 nm, at 300 K": {"pure": 21.5, "with_defects": 16.4}, "with boundaries that limit free paths to 1000 nm, at 300 K": {"pure": 30.5, "with_defects": 22.7}}, "below_which_half_of_the_heat_is_carried_by_relaxation_times_at_300_K": {"frequency_THz": {"pure": 5.1}, "free_path_nm": {"pure": 51}}, "mean_scattering_rates_of_phonons_at_300_K_per_ns": {"2 THz": {"by_the_defects": 1.1, "by_their_mass_alone": 0.72, "by_their_bonds_alone": 0.4, "in_the_pure_crystal": 35}, "3 THz": {"by_the_defects": 6.6, "by_their_mass_alone": 5.7, "by_their_bonds_alone": 2.1, "in_the_pure_crystal": 80}, "4 THz": {"by_the_defects": 29, "by_their_mass_alone": 41, "by_their_bonds_alone": 7.2, "in_the_pure_crystal": 140}, "6 THz": {"by_the_defects": 190, "by_their_mass_alone": 180, "by_their_bonds_alone": 42, "in_the_pure_crystal": 280}, "8 THz": {"by_the_defects": 140, "by_their_mass_alone": 79, "by_their_bonds_alone": 69, "in_the_pure_crystal": 380}, "12 THz": {"by_the_defects": 130, "by_their_mass_alone": 41, "by_their_bonds_alone": 120, "in_the_pure_crystal": 380}}}, "lowest_resonance": {"frequency_THz": 8.6}, "the_guest's_neighbours": [{"to": "6 O", "distance_Å": 2.06, "stretching_constant_eV_per_Å2": 12.1}], "Al's_neighbours_in_the_pure_crystal": [{"to": "3 O", "distance_Å": 1.85, "stretching_constant_eV_per_Å2": 6.4}, {"to": "3 O", "distance_Å": 1.97, "stretching_constant_eV_per_Å2": 1.4}], "principal_stiffnesses_against_moving_that_atom_alone_eV_per_Å2": {"Ru": [35.6, 36.8, 36.8], "Al in the pure crystal": [19.9, 22.7, 22.7]}}, "PBEsol": {"mean_conductivity_at_300_K_without_free_carriers_W_per_m_K": {"pure": 35.9, "1e17 per cm³": 35.9, "1e18 per cm³": 35.7, "1e19 per cm³": 34.4, "1e20 per cm³": 27.1, "1e21 per cm³": 14.0}, "defects_per_cm3_that_lower_it_by": {"a tenth": 2.8e+19, "half": 4.8e+20}, "with_1e20_defects_per_cm3": {"fall_at_300_K_percent": 25, "added_thermal_resistivity_at_300_K_m_K_per_kW": 9.0, "conductivity_at_300_K_with_part_of_the_scattering_W_per_m_K": {"the change of mass alone": 28.8, "the change of the bonds alone": 31.0}, "other_conductivities_W_per_m_K": {"across c, at 300 K": {"pure": 36.1, "with_defects": 27.6}, "along c, at 300 K": {"pure": 35.5, "with_defects": 26.1}, "at 200 K": {"pure": 69.5, "with_defects": 44.2}, "at 400 K": {"pure": 24.7, "with_defects": 20.2}, "at 600 K": {"pure": 15.6, "with_defects": 13.8}, "with boundaries that limit free paths to 20 nm, at 300 K": {"pure": 12.7, "with_defects": 10.5}, "with boundaries that limit free paths to 100 nm, at 300 K": {"pure": 21.2, "with_defects": 15.8}, "with boundaries that limit free paths to 1000 nm, at 300 K": {"pure": 29.9, "with_defects": 21.9}}, "below_which_half_of_the_heat_is_carried_by_relaxation_times_at_300_K": {"frequency_THz": {"pure": 5.0}, "free_path_nm": {"pure": 49}}, "mean_scattering_rates_of_phonons_at_300_K_per_ns": {"2 THz": {"by_the_defects": 1.3, "by_their_mass_alone": 0.79, "by_their_bonds_alone": 0.56, "in_the_pure_crystal": 36}, "3 THz": {"by_the_defects": 8.3, "by_their_mass_alone": 6.5, "by_their_bonds_alone": 3.1, "in_the_pure_crystal": 81}, "4 THz": {"by_the_defects": 38, "by_their_mass_alone": 50, "by_their_bonds_alone": 11, "in_the_pure_crystal": 140}, "6 THz": {"by_the_defects": 200, "by_their_mass_alone": 160, "by_their_bonds_alone": 63, "in_the_pure_crystal": 280}, "8 THz": {"by_the_defects": 140, "by_their_mass_alone": 74, "by_their_bonds_alone": 76, "in_the_pure_crystal": 360}, "12 THz": {"by_the_defects": 130, "by_their_mass_alone": 38, "by_their_bonds_alone": 130, "in_the_pure_crystal": 380}}}, "lowest_resonance": {"frequency_THz": 8.4}, "the_guest's_neighbours": [{"to": "6 O", "distance_Å": 2.06, "stretching_constant_eV_per_Å2": 11.8}], "Al's_neighbours_in_the_pure_crystal": [{"to": "3 O", "distance_Å": 1.86, "stretching_constant_eV_per_Å2": 6.4}, {"to": "3 O", "distance_Å": 1.97, "stretching_constant_eV_per_Å2": 1.6}], "principal_stiffnesses_against_moving_that_atom_alone_eV_per_Å2": {"Ru": [34.5, 35.7, 35.7], "Al in the pure crystal": [19.0, 21.7, 21.7]}}}, "agreement": "At 300 K, 1e20 of these defects per cm³ lower the mean conductivity by 25% in r²SCAN, 23% in HSE06 and 25% in PBEsol. So the methods agree closely on the added resistivity, whose largest value is 1.11 times the smallest. Beside that of the Al that it replaces, the guest's mean stiffness is 61% higher in r²SCAN, 68% higher in HSE06 and 69% higher in PBEsol. In every method the change of mass alone scatters more than that of the bonds. The lowest resonance is at 6.1 THz in r²SCAN, 8.6 THz in HSE06 and 8.4 THz in PBEsol.", "structure": {"host": {"cell_in_Å": {"r²SCAN": {"a": 4.754, "c": 12.98}, "HSE06": {"a": 4.751, "c": 12.973}, "PBEsol": {"a": 4.773, "c": 13.008}}, "sites_in_r²SCAN": [["Al", "12c", 0.0, 0.0, 0.1482], ["O", "18e", 0.3063, 0.0, 0.25]], "starting_structure": "a measured one from the Crystallography Open Database"}, "the_guest's_place_in_r²SCAN_as_fractions_of_the_cell": [0.0, 0.0, 0.154], "nearby_atoms_in_r²SCAN_in_Å_from_the_guest_with_x_along_a_and_y_in_the_plane_of_a_and_b": [["Ru", 0.0, 0.0, 0.0], ["O", 1.02, 1.51, -0.98], ["O", -1.82, 0.13, -0.98], ["O", 0.8, -1.64, -0.98], ["O", 1.57, 0.03, 1.36], ["O", -0.81, 1.35, 1.36], ["O", -0.76, -1.37, 1.36], ["Al", 0.0, 0.0, 2.56], ["Al", -2.36, 1.36, 0.38], ["Al", 0.0, -2.72, 0.38], ["Al", 2.36, 1.37, 0.38]]}, "notes": {"on all the methods": ["These values are for this defect alone, spread at random, with no clusters or precipitates. The higher concentrations may be far more than the crystal can dissolve.", "A charged defect comes with free carriers or with other defects that balance its charge, and their own scattering is left out, as is any heat that carriers conduct. For a shallow dopant, the free carriers can scatter more than the dopant does.", "The charge's pull on the ions is included only within the supercell. In 16 tests in r²SCAN, carrying it on to 11 Å by Coulomb's law typically raised the added resistivity by about 10% (from −4 to +21%), so it's probably a little low here, unless other charges screen that pull. The rates at the lowest frequencies typically rose by half, and at most nearly threefold, while some others fell. In 56 more tests it moved the lowest resonance by over 10% in about a tenth, and at most by a factor of two.", "Spin–orbit coupling is left out.", "In r²SCAN, the added resistivity at 1e20 per cm³ changes by 0.33% without the finest mesh of wavevectors, by relaxation times, and by 3.6% if the second neighbours' own force constants come from the strain alone.", "One of the pure crystal's shear moduli can be found from its long waves in two ways, which elasticity requires to agree. As speeds of sound, they differ by 7% in r²SCAN, probably from errors in the supercell's most distant force constants. ", "The pure crystal's own force constants and scattering rates were calculated once beforehand, in 304 core-hours, which the runs below leave out.", "VASP prints its BRMIX warning once in a charged cell's first, rough run, since that starts from neutral atoms' density. That one is harmless."]}, "run_times": ["r²SCAN relaxation in VASP, 2 runs (80 to 160 atoms): 294 to 710 s each on 16 vCPUs (AMD EPYC).", "r²SCAN force constants in VASP, 3 runs (80 to 160 atoms): 809 to 1,568 s each on 16 vCPUs (AMD EPYC).", "the change in the force constants, and the supercell's stability, 4 runs: 2 to 3 s each on 4 vCPUs (AMD EPYC).", "the T-matrix, and the Boltzmann equation in phono3py, 3 runs: 216 to 258 s each on 16 vCPUs (AMD EPYC).", "the scattering's phase shifts, for any resonances, 3 runs: 62 to 74 s each on 16 vCPUs (AMD EPYC, Intel Xeon).", "HSE06 relaxation in VASP (80 atoms): 706 s on 16 vCPUs (AMD EPYC).", "HSE06 force constants in VASP (80 atoms): 3,014 s on 16 vCPUs (AMD EPYC).", "PBEsol relaxation in VASP (80 atoms): 137 s on 16 vCPUs (AMD EPYC).", "PBEsol force constants in VASP (80 atoms): 305 s on 16 vCPUs (Intel Xeon)."]}